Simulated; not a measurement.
{"formula": "LaTe0.5Bi0.5", "space_group": "Fm-3m", "property": "random alloy", "of": {"alloy": "LaTe1-xBix", "x": 0.5}, "method": {"name": "r²SCAN+rVV10 on a special quasirandom cell of 60 atoms, at 0 K and without the entropy of mixing", "program": "The DFT code, and icet 4.0 for the arrangement", "known_error": "We have no test on such alloys, and in our tests on eight alloys of two metals, the mixing energy missed the measured or fitted one by 17 meV per atom on average, and by 48 in Cu–Au."}, "notes": ["Neither end member was found to have moments, and the cell was calculated without spin.", "The distances are means over each shared site's 6 nearest atoms."], "caution": "Some of these results are doubtful; see the notes after them.", "structure": {"cell": {"a": 6.544}, "sites": [["La", "4a", 0, 0, 0], [{"Te": 0.5, "Bi": 0.5}, "4b", 0.5, 0.5, 0.5]], "relaxed_in": "r²SCAN+rVV10", "starting_structure": "one between the relaxed LaTe and LaBi, both begun in the structure of LaTe, which is a measured one from the Crystallography Open Database"}, "values": {"mixing_energy_meV_per_atom": -18.9, "interaction_parameter_eV_per_shared_site": -0.151, "formation_energy_eV_per_atom": -1.592, "density_g_per_cm3": 7.28, "volume_Å3_per_atom": 35.03, "volume_above_vegards_law_percent": 0.0, "mean_nearest_neighbour_distances_Å": {"La–Te": 3.27, "La–Bi": 3.27}}, "ground_state": {"method": "r²SCAN+rVV10", "program": "dft", "energy_above_hull_meV_per_atom": 6}, "notes_on_the_results": {"notes": ["By a learned potential, LaTe would distort in this structure and gain 3 meV per atom. Its energy and volume leave that out, while the alloy's cell was free to distort, so the mixing energy may be too low, and the departure from Vegard's law may be the distortion's.", "Among measured and predicted phases the hull is of La2BiTe (I4_1/amd), and lies 25 meV per atom below the end members in this structure, from which the mixing energy is taken.", "The mixing energy takes the end members on the cell's own k-points, and would be −18.8 meV per atom with them on their usual meshes. In our tests on small cells of metals, the k-points left errors of up to 4 meV per atom in the mixing energy.", "The structure is the supercell's average, in LaTe's symmetry, and the atoms lie up to 0.03 Å from its sites. A learned potential took the relaxation's first steps, and DFT finished it.", "The formation energy is relative to double hcp La, trigonal Te and rhombohedral Bi.", "The crystal lies 6 meV per atom above another structure of this formula, one from Alexandria in space group I4_1/amd. That structure has a formation energy of −1.598 eV per atom and 35.0 Å³ per atom, and is listed with 8 atoms in its primitive cell. On its own mesh of k-points, that structure's gap is zero in r²SCAN+rVV10."]}, "run_times": {"this_property": ["r²SCAN+rVV10 single point, 8 runs: from 4 s (2 atoms, 5×5×5 k-mesh, spin-polarised) to 9 s (4 atoms, 512 k-points, spin-polarised, light settings) on 4 vCPUs (Intel Xeon), summing to 44 s.", "r²SCAN+rVV10 relaxation, 3 runs (2 atoms): from 9 s to 11 s (both of those: 11×11×11 k-mesh, spin-polarised, 4 steps) on 4 vCPUs (Intel Xeon), summing to 29 s.", "r²SCAN+rVV10 single point with band energies (2 atoms, 9×9×9 k-mesh, bands at 132 k-points): 5 s on 4 vCPUs (Intel Xeon).", "r²SCAN+rVV10 single point with density of states (2 atoms, 13×13×13 k-mesh): 6 s on 4 vCPUs (Intel Xeon).", "r²SCAN+rVV10+SOC single point with density of states (2 atoms, 13×13×13 k-mesh): 5 s on 16 vCPUs (Intel Xeon).", "The learned potential PET-MAD, first guess at the structure, which DFT may not use (2 atoms): 7 s on 4 vCPUs (AMD EPYC).", "r²SCAN+rVV10 single point, 4 runs (2 atoms): from 2 s (5×5×5 k-mesh, spin-polarised) to 4 s (9×9×9 k-mesh, spin-polarised, light settings) on 4 vCPUs (AMD EPYC), summing to 11 s.", "r²SCAN+rVV10 single point, 3 runs: from 8 s (2 atoms, 1,800 k-points) to 11 min (60 atoms, 60 k-points) on 16 vCPUs, summing to 11 min.", "r²SCAN+rVV10 relaxation, 2 runs (2 atoms): 4 s (11×11×11 k-mesh, 5 steps) and 4 s (14×14×14 k-mesh, 2 steps) on 4 vCPUs (AMD EPYC).", "r²SCAN+rVV10 relaxation (60 atoms, 3×3×3 k-mesh, 4 steps): 3.0 min on 16 vCPUs (AMD EPYC).", "r²SCAN+rVV10 single point with band energies, 3 runs (2 atoms, 9×9×9 k-mesh): from 3 s (bands at 5 k-points) to 4 s (bands at 332 k-points) on 4 vCPUs (AMD EPYC), summing to 11 s.", "The learned potential PET-MAD, relaxations of the shaken end members, with the choice of their supercell (60 atoms): 51 s on 4 vCPUs (AMD EPYC).", "icet and the learned potential PET-MAD, search for a special quasirandom structure, and its relaxation to start DFT from (60 atoms): 26 s on 4 vCPUs (AMD EPYC).", "Together these used 4.1 vCPU-hours.", "Of these, the runs added for a random alloy's supercell (methods run: r²SCAN+rVV10, a learned potential) used 4.1 vCPU-hours.", "A calculation may also rest on runs that weren't added for it.", "Its runs, timed or not, include those on its pure end members."]}}